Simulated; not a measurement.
{"formula": "BiVO4", "space_group": "I4_1/amd", "property": "relaxed structure and ground state", "method": {"name": "vdW-DF3-opt2", "program": "VASP 6.6.1", "in_general": "The crystal is relaxed with density functional theory in VASP, a plane-wave PAW code, using vdW-DF3-opt2, a nonlocal van der Waals functional, with spin. DFT starts from a learned potential's guess (PET-MAD or PET-OMat) where that lies near the starting structure, and from the starting structure too where the guess goes far. A few collinear magnetic orders are tried wherever a moment survives, and the relaxation keeps the starting symmetry unless such an order lowers it. All this is at 0 K, for perfectly ordered crystals, without zero-point energy, spin–orbit coupling or a Hubbard U. VASP gives the energies, forces and stresses, and our own optimiser moves the atoms and the cell, with the stress corrected for the finite cutoff.", "caveats": ["Spin–orbit coupling, which is left out, may narrow this gap. In our tests on 266 insulators with bismuth, pooled over methods from PBE and r²SCAN to hybrids and G₀W₀, it took 0.45 eV off the gap in the median, and up to 1.7."]}, "structure": {"origin_choice": 2, "cell": {"a": 7.324, "c": 6.458}, "sites": [["Bi", "4a", 0, 0.75, 0.125], ["V", "4b", 0, 0.25, 0.375], ["O", "16h", 0, 0.0685, 0.2058]], "relaxed_in": "vdW-DF3-opt2", "starting_structure": "a measured one from the Crystallography Open Database", "before_relaxation": {"space_group": "I4_1/amd", "origin_choice": 2, "cell": {"a": 7.303, "c": 6.584}, "sites": [["Bi", "4a", 0, 0.75, 0.125], ["V", "4b", 0, 0.25, 0.375], ["O", "16h", 0, 0.072, 0.208]]}}, "values": {"volume_Å3_per_atom": 14.43, "density_g_per_cm3": 6.21, "formation_energy_eV_per_atom": -2.126, "band_gap_eV": 2.59, "least_direct_gap_eV": 2.59, "magnetic_order": "none"}, "measured": ["Measured at an unlisted temperature: a = 7.303 Å and c = 6.584 Å (Neues Jahrbuch für Mineralogie, Monatshefte, page 151, 1981; COD 9011741). The relaxed volume is 1.4% smaller. In the measured cell, the relaxed fractional coordinates put every atom within 0.03 Å of its measured place."], "notes_on_the_results": {"notes": ["Relaxed BiVO₄: space group I4_1/amd, 12 atoms in the primitive cell, 14.43 Å³ per atom, 6.21 g/cm³", "Neighbours: Bi has 8 O (4 at 2.39 and 4 at 2.52 Å) [distorted BiO₈ triangular dodecahedron]. V has 4 O at 1.72 Å [VO₄ tetrahedron, angles 101 to 114°]. O has 1 V at 1.72 Å and 2 Bi at 2.39 and 2.52 Å. The shortest Bi–V distance is 3.23 Å.", "Formation energy: −2.126 eV per atom, from rhombohedral Bi (space group R-3m), bcc V (space group Im-3m) and O₂ molecules.", "Magnetism: no moments survive from a start with parallel spins.", "Band gap (vdW-DF3-opt2): 2.59 eV, direct, at a point near k = (0.03, 0, 0.66). Spin–orbit coupling, which is left out, may narrow this gap. In our tests on 266 insulators with bismuth, pooled over methods from PBE and r²SCAN to hybrids and G₀W₀, it took 0.45 eV off the gap in the median, and up to 1.7. Here k is in the reciprocal axes of the conventional cell."]}, "run_times": {"this_calculation": ["VASP, vdW-DF3-opt2 single point, 2 runs (12 atoms): 66 s (5×5×5 k-mesh) and 82 s (3×3×3 k-mesh, spin-polarised, light settings) on 16 vCPUs (AMD EPYC).", "The learned potential PET-OMat, finite-difference Hessian to precondition DFT's relaxation (12 atoms): 10 s on 4 vCPUs (AMD EPYC).", "VASP, vdW-DF3-opt2 relaxation (12 atoms, 3×3×3 k-mesh, 4 steps): 1.8 min on 16 vCPUs (AMD EPYC).", "VASP, vdW-DF3-opt2 single point with band energies (12 atoms, 4×4×4 k-mesh, bands at 197 k-points): 6.2 min on 16 vCPUs (AMD EPYC).", "Together these used 2.8 vCPU-hours."]}}